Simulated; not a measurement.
{"formula": "Na3AuO2", "space_group": "P4_2/mnm", "property": "band gap", "method": {"name": "HSE06, without phonons or spin–orbit coupling, but for the values that name the coupling", "program": "dft", "known_error": "In our tests on 150 semiconductors to which it gave 1 to 4 eV, HSE06 missed the measured gap by 0.3 eV on average, and was up to about 1 eV too narrow in ionic ones."}, "notes": ["The change that spin–orbit coupling makes to the gap is from HSE06 made self-consistent with it.", "In our tests on 16 gaps under 4 eV, HSE06 with the coupling was 0.2 eV narrower than measured on average, and it can be 1 eV narrower in an ionic crystal."], "structure": {"cell": {"a": 9.655, "c": 4.566}, "sites": [["Na", "4f", 0.1561, 0.1561, 0], ["Na", "8i", 0.1507, 0.4857, 0], ["Au", "4g", 0.1672, 0.8328, 0], ["O", "8i", 0.0167, 0.6898, 0]], "relaxed_in": "r²SCAN", "starting_structure": "a calculated one from the Materials Project"}, "values": {"band_gap_eV": 3.0, "gap_type": "direct", "valence_top_at": "Γ", "conduction_bottom_at": "Γ", "least_direct_gap_eV": 3.0, "band_gap_with_spin_orbit_eV": 2.92, "least_direct_gap_with_spin_orbit_eV": 2.92}, "ground_state": {"method": "r²SCAN", "program": "dft", "energy_above_hull_meV_per_atom": 0, "band_gap_eV": 2.05, "band_gap_with_spin_orbit_eV": 1.97, "magnetic_order": "none"}, "run_times": {"this_property": ["HSE06 single point with band energies (24 atoms, 45 k-points, bands at 6 k-points): 53 s on 16 vCPUs (AMD EPYC).", "HSE06 single point (24 atoms, 8 k-points): 14 s on 16 vCPUs (AMD EPYC).", "HSE06+SOC single point (24 atoms, 8 k-points): 84 s on 16 vCPUs (AMD EPYC).", "Together these used 40 vCPU-minutes."]}}